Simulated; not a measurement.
{"formula": "LaBiCu2O2Se2", "space_group": "P4mm", "property": "point defect", "of": {"defect": "La vacancy"}, "method": {"name": "HSE06 supercell at one k-point, with the atoms held where r²SCAN left them after a search in PBEsol, and corrected for its size", "program": "VASP 6.6.1, with our DFT code for the band gap and the permittivities, and pydefect 0.10.1 for the correction"}, "notes": ["Charges from +1 to −3 were calculated, in a supercell of 64 atoms whose images lie 11.3 Å apart. There, at one mean-value k-point, away from Γ, VASP relaxed 22 defect structures with PBEsol, and then, with r²SCAN, the best at each charge that the defect held. A relaxation stops, often at its first step in the second functional, once it is predicted to gain under 4 meV more in the first or 8 meV in the second, and that gain is counted. One that runs out of steps may have up to 50 meV left. The size correction (after Kumagai and Oba) uses a static permittivity of 23 to 63 by axis, from our DFT code's perturbation theory with r²SCAN. That functional gives this crystal a direct gap of only 0.48 eV, so the permittivity is a rough one, from a coarse k-mesh that avoids the points of high symmetry.", "At a charge of −1 or above, the vacancy's holes can bond the anions around it in many ways. So further starting structures brought those anions together, or moved one towards the empty site. The most promising new structures, if any, were also relaxed in r²SCAN, and count where it finds them clearly lower. A still lower one isn't ruled out.", "A shallow level's depth isn't the hybrid's own, since the model takes its mass and permittivity from the study in r²SCAN.", "The remaining notes are on the crystal's structure and ground state.", "r²SCAN binds monovalent Cu in oxides too weakly against divalent Cu and the metal, by about 0.1 eV for each Cu atom in our test against measurement. So it makes Cu₂O unstable against CuO and Cu, though the real one is stable.", "The ground state's two gaps alone don't show whether spin–orbit coupling has inverted the bands.", "r²SCAN puts Cu's and Ag's filled d levels too high, so such a compound's gap is typically 0.6 to 1.1 eV too narrow, and can close.", "With spin–orbit coupling a gap in r²SCAN is usually too narrow, unless the bands are inverted, so it needn't be nearer the real one than the gap without."], "structure": {"cell": {"a": 3.994, "c": 8.902}, "sites": [["La", "1a", 0, 0, 0], ["Bi", "1b", 0.5, 0.5, 0.2795], ["Cu", "2c", 0.5, 0, 0.6483], ["O", "2c", 0.5, 0, 0.1498], ["Se", "1a", 0, 0, 0.4843], ["Se", "1b", 0.5, 0.5, 0.8223]], "relaxed_in": "r²SCAN", "starting_structure": "a calculated one from the Open Quantum Materials Database"}, "values": {"host_band_gap_eV": 1.01, "stable_charges": [0, -1, -2, -3], "transition_levels": [{"charges": "0/-1", "above_valence_band_eV": 0.01, "below_conduction_band_eV": 1.0, "kind": "shallow acceptor"}, {"charges": "-1/-2", "above_valence_band_eV": 0.04, "below_conduction_band_eV": 0.97, "kind": "shallow acceptor"}, {"charges": "-2/-3", "above_valence_band_eV": null, "below_conduction_band_eV": null}]}, "ground_state": {"method": "r²SCAN", "program": "our DFT code", "energy_above_hull_meV_per_atom": 8, "magnetic_order": "none"}, "notes_on_the_results": {"notes": ["VASP then ran HSE06 on two of the defect's structures and on the perfect cell, with the atoms held. Those are the states that were stable in r²SCAN or might become so, and the hybrid hasn't tested any other charge. The valence-band top is the perfect cell's highest level, moved by r²SCAN's step from its k-point to the true top, and the gap of 1.0 eV is HSE06's by our DFT code. These values leave out spin–orbit coupling, which narrows the ground state's gap by 0.22 eV.", "A hybrid can put a charge's structures and spins in another order than r²SCAN does, and tends to favour bonds between anions. So any other one that r²SCAN had relaxed was to be repeated too, if by r²SCAN's differences of energy it would come within 0.2 eV of being stable in HSE06, within 0.5 eV at a charge that HSE06 hadn't yet run, or within 0.8 eV where it has more such bonds than r²SCAN's choice. None came so near.", "As the Fermi level rises through the gap, the defect's charge goes from 0 to −1, then −2, then −3. (0/−1) is shallow: no deeper state of its hole was found, and a hydrogen-like model with a calculated band mass of 1.5 free-electron masses binds it by roughly 0.01 eV. (−1/−2) is shallow: no deeper state of its hole was found, and a hydrogen-like model with a calculated band mass of 1.5 free-electron masses binds it by roughly 0.041 eV. No positive state was found to be stable in the gap.", "At a charge of −3, its 4 nearest O (at first 2.40 Å away) move about 0.15 Å outwards.", "In HSE06 some of the charge is in a band at a charge of −2, so that state is left out.", "A state at a charge of −2 isn't counted, since some of the charge is in a band.", "Separate calculations, on this crystal or similar ones, suggest that, at a charge of 0, −1 or −2, the vacancy may have a lower structure than this search found, in which an atom of another element has left its own site for the empty one. So the values that this is estimated to change most aren't given, and others may be off by some tenths of an eV. The other values and notes are for the structures that were found, which may persist behind a barrier that wasn't calculated."], "on_the_method": {"known_error": "This sort of defect wasn't checked systematically, but donors' levels deeper than 0.1 eV were 0.3 eV from measured ones on average, and anion vacancies' 0.5 eV."}}, "run_times": {"this_property": ["Our DFT code, r²SCAN single point, 2 runs (8 atoms): 7 s (64 k-points) and 7 s (294 k-points) on 4 vCPUs (AMD EPYC).", "Our DFT code, HSE06 single point with band energies (8 atoms, 147 k-points, bands at 1 k-point): 56 s on 16 vCPUs (AMD EPYC).", "Our DFT code, r²SCAN single point with band energies (8 atoms, 128 k-points, bands at 4 k-points): 9 s on 4 vCPUs (AMD EPYC).", "Our DFT code, r²SCAN DFPT permittivity and Born charges with their ground state (8 atoms, 64 k-points): 4.7 min on 4 vCPUs (AMD EPYC).", "Our DFT code, r²SCAN DFPT Γ-point phonons with their ground state (8 atoms, 64 k-points): 21 min on 4 vCPUs (AMD EPYC).", "pydefect, finite-size charge corrections, 24 runs: 2 to 3 s each on 4 vCPUs, summing to 57 s.", "Its runs, timed or not, include those on the perfect crystal, and the semilocal search for the defect's structures."]}}